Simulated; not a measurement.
{"formula": "Sr3BiMn2Ti2O12", "space_group": "C2/m", "property": "magnetic ground state among collinear orders", "method": {"name": "r²SCAN+U (U = 1.7 eV on Mn and 1.4 eV on Ti)", "program": "dft", "known_error": "On oxides and halides with a U in our tests, it told rightly whether a magnet has a net moment or is an antiferromagnet in 158 of 184, missed measured ordered moments by 0.3 μB on average, and gave an order to 10 of 11 that really have none. Its competing phases and elements may have used any of our builds. Put on one zero, their energies agreed within 0.13 meV per atom in nine of ten, but about one magnetic run in fifty ended in another state."}, "notes": ["The moments are spins alone, and a site's is that within a sphere whose radius is about 0.4 of its atom's shortest bond.", "A label such as O2 counts that element's sites, in the structure's order.", "The values with spin–orbit coupling rest on a further run, with no atom moved and the spins started along c. All the others leave it out.", "In our tests on oxides, the gap in r²SCAN with a U missed measured ones by 0.5 eV on average, and was about as often too wide as too narrow."], "caution": "Some of these results are doubtful; see the notes after them.", "structure": {"cell": {"a": 9.609, "b": 5.442, "c": 9.563, "beta": 110.92}, "sites": [["Sr", "2a", 0, 0, 0], ["Sr", "4i", 0.2463, 0, 0.7445], ["Bi", "2d", 0, 0.5, 0.5], ["Mn", "4i", 0.1277, 0, 0.3764], ["Ti", "4i", 0.378, 0, 0.1262], ["O", "2b", 0, 0.5, 0], ["O", "2c", 0, 0, 0.5], ["O", "4e", 0.25, 0.25, 0], ["O", "4f", 0.25, 0.25, 0.5], ["O", "4i", 0.2699, 0, 0.2605], ["O", "8j", 0.0087, 0.2468, 0.2524]], "relaxed_in": "r²SCAN+U (U = 1.7 eV on Mn and 1.4 eV on Ti)", "starting_structure": "a calculated one from the Materials Project"}, "values": {"magnetic_order": "antiferromagnetic", "kind_of_order_is_decided_in_this_method": true, "net_moment_μB_per_formula_unit": 0.0, "site_moments_μB": {"Mn": [2.95, -2.95], "O2": [0.08, -0.08]}, "with_spin_orbit": {"sizes_of_spin_moments_μB": {"Mn": 2.95}}, "without_it_on_the_same_k_points": {"sizes_of_spin_moments_μB": {"Mn": 2.95}}, "list_of_orders_from_another_structure_or_filling": [{"order": "parallel spins", "energy_meV_per_magnetic_atom": 0}, {"order": "spins opposed in none of the Mn–Mn pairs at 3.87 Å and 1/4 at 6.72 Å", "energy_meV_per_magnetic_atom": 4.2}, {"order": "spins opposed in 1/3 of the Mn–Mn pairs at 3.87 Å and half at 6.72 Å", "energy_meV_per_magnetic_atom": 23}, {"order": "spins opposed in 1/3 of the Mn–Mn pairs at 3.87 Å and 3/4 at 6.72 Å", "energy_meV_per_magnetic_atom": 24}, {"order": "the ground state's order (spins opposed in 2/3 of the Mn–Mn pairs at 3.87 Å and none at 6.72 Å)", "energy_meV_per_magnetic_atom": 47}, {"order": "spins opposed in all of the Mn–Mn pairs at 3.87 Å and all at 6.72 Å", "energy_meV_per_magnetic_atom": 283}]}, "ground_state": {"method": "r²SCAN+U", "program": "dft", "energy_above_hull_meV_per_atom": 45}, "notes_on_the_results": {"notes": ["By their coarse meshes of k-points, the list's energies can be several meV off.", "The runs in the list of orders had another structure, spin state or filling of the orbitals than the ground state, so their energies don't measure the coupling of its spins.", "The crystal's relaxation began in space group R-3m with 20 atoms in the primitive cell, and didn't keep that symmetry.", "Spins are opposed in all of the Mn–Mn pairs at 3.81 Å and in none at 3.97 Å. The spins form alternating (010) layers, 2.7 Å apart. The pairs that O bridges at over 140° are Mn–O–Mn at 3.81 Å (180°), all opposed; and Mn–O–Mn at 3.97 Å (180°), all parallel.", "This is the lowest state found from ten collinear starts. The list's distances and energies, per Mn, are from rougher runs with fewer k-points, on the structure to which parallel spins first relaxed. With the two compared states relaxed and with the full k-points, this state lies 8.3 meV per Mn below parallel spins. The list leaves out further states, from +25 up. In the list, the states at 0, +4.2, +23 and +283 are metals.", "This order ends lower than in the list, after a relaxation that strains the crystal by up to 1.8% and shifts atoms by up to 0.15 Å.", "Parallel spins gain 34 meV per Mn by a distortion that changes the crystal's symmetry, to which an opposed order led, and the comparison allows for that."]}}